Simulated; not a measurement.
{"formula": "MoCr2Si6", "space_group": "C222", "property": "spin–orbit splittings at the band edges", "method": {"name": "r²SCAN with spin–orbit coupling", "program": "dft", "known_error": "In our tests on 11 semiconductors with no atom heavier than tellurium, r²SCAN's split-off energies were typically 5% under the measured ones (in Carrier and Wei, arXiv:cond-mat/0403409), while its gaps are usually too narrow, and its spin splittings have had only one test against measurement (Sakano et al., arXiv:1205.3005)."}, "notes": ["The bands, and so the gap, were made self-consistent with spin–orbit coupling, with no atom moved.", "Coordinates of k are in the reciprocal axes of the conventional cell.", "The remaining notes are on the crystal's structure and ground state.", "r²SCAN puts the magnetic metals Cr, Fe and Co too low in energy beside many of their compounds, so one that has been made can seem unstable, most of all where that element is among its competing phases.", "In an intermetallic compound, boride, carbide or silicide of a transition metal, the gap in r²SCAN can be too wide as well as too narrow."], "caution": "Some of these results are doubtful; see the notes after them.", "structure": {"cell": {"a": 4.468, "b": 7.693, "c": 6.399}, "sites": [["Mo", "2a", 0, 0, 0], ["Cr", "4k", 0.25, 0.25, 0.6649], ["Si", "4g", 0, 0.3335, 0], ["Si", "8l", 0.2442, 0.4154, 0.3392]], "relaxed_in": "r²SCAN", "starting_structure": "a calculated one from the Alexandria database"}, "values": {"r²SCAN_gap_without_the_coupling_eV": 0.43, "r²SCAN_gap_with_the_coupling_eV": 0.42, "valence_top_at": "zone-boundary point k = (0.5, 0.5, 0.5)", "conduction_bottom_at": "zone-boundary point k = (0.5, 0.5, 0)", "valence_spin_splitting_meV": 0, "valence_spin_splitting_coefficient_α_eV_Å": "under 0.05", "conduction_spin_splitting_meV": 0, "conduction_spin_splitting_coefficient_α_eV_Å": 0.06}, "ground_state": {"method": "r²SCAN", "program": "dft", "energy_above_hull_meV_per_atom": 48, "magnetic_order": "none"}, "notes_on_the_results": {"notes": ["r²SCAN's gap with the coupling, 0.42 eV, is well under HSE06's with spin–orbit coupling, 1.10, which can make the spin splittings many times too large.", "Without the coupling, neither edge is a threefold level that lies clear of the other bands, so no split-off energy is given.", "Spins at the valence edge: the band's two branches lie within 1 meV of each other. Near the zone-boundary point k = (0.5, 0.5, 0.5) they have no splitting that is linear in k, or one with a coefficient under 0.05 eV Å. The fit gives about 0.021, which is too small to be resolved here.", "Spins at the conduction edge: the band's two branches lie within 1 meV of each other. Near the zone-boundary point k = (0.5, 0.5, 0) they part by 2αk, with a linear coefficient α of 0.06 eV Å roughly along [0 1 0] and next to nothing across it. The spins keep mostly to one axis, roughly along [3 −1 0]. Their component along it makes up 95% of their squared length, with each direction of k weighted by its splitting squared. The points that are equivalent to it, or nearly, have other axes, and over them all the share is 87%. Rashba's pattern makes up 33% of the spins' squared length, with the same weights."]}, "run_times": {"this_property": ["r²SCAN+SOC single point with band energies (9 atoms, 144 k-points, with a search for the band edges over many further k-points): 21 s on 16 vCPUs (AMD EPYC)."]}}